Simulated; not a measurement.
{"material": "amorphous Hf₀.₉Sr₀.₁O₁.₉ on monolayer MoS₂", "family": "amorphous insulators on monolayer channels", "design": {"channel": "MoS2", "host": "Hf", "guest": "Sr", "share": 0.1, "nitrogen": 0}, "what": "one periodic stack of amorphous Hf₀.₉Sr₀.₁O₁.₉ and monolayer MoS₂, with two interfaces", "formula": "Hf34Mo12Sr4H8O76S24", "method": "A stack is periodic, with one perfect trigonal prismatic sheet of 12 formula units between the two faces of a film of the insulator. The film was melted and quenched alone by the learned potential PET-MAD, with every mass set to 25 u, and four hydrogens on each face, which extra anions balance (two H₂O in an oxide). Restraints kept it within 21 Å, the anions apart, and each hydrogen on an anion near its face. That potential, with D3's dispersion, laid the sheet on the film and set the stack's height. Then r²SCAN+rVV10 relaxed its atoms for up to about eight steps at Γ, and r²SCAN at one other k-point lined up the sheet and the film's middle by the potentials at their atoms. The insulator's edges are medians over 6 cells of the glass alone, which PET-MAD quenched and r²SCAN relaxed. They are from PBE0 with 1/ε∞ of exact exchange, in one snapshot of PET-MAD's zero-point and 300 K vibrations. The sheet is cut from the 2H crystal, as r²SCAN+rVV10 relaxes that. Its edges are the free sheet's in HSE06, each moved as spin–orbit coupling moves r²SCAN's. The code is our DFT code, but for the crystal, the spin–orbit shifts and the glass's ε∞, which are VASP's.", "check_against_measurements": {"summary": "This method failed its check, against 20 barriers for holes by photoemission on MoS₂ and WS₂ of one or more layers. A change of insulator was 1.31 eV off (root mean square), where 0.5 was allowed and predicting no change gives 1.28. The values were 1.0 eV off, and the worst, one each of TiO₂ and ZnO, 2.5 eV. Three changes of channel on silica were 0.95 eV off, against 0.57. Six conduction edges by internal photoemission were from 0.4 eV too low to 1.4 eV too high. These figures are from before hydrogen was tethered to the anions in the melt. The channel's gap, which the barrier for electrons subtracts, is unchecked, as are the density, the permittivity and the bonds.", "properties": {}}, "caveats": ["The barriers rest on the dipoles of the film's faces, which the potential and the assumed amount of hydrogen set, and the standard errors leave that out. The potential feels no long-range field, and nothing keeps a film unpolarised. So a stack's barriers are for the film's middle, between faces whose own can differ by 2 eV. An insulator that is grown on a sheet may meet it quite differently, and its screening of the sheet's gap isn't included.", "A stack has a gap if r²SCAN gives it over 0.3 eV at its one k-point. The others are averaged in, and the mean is unsound if they are the majority.", "By our own rule, a cell is partly crystallised if its cations' strongest Bragg peak is over half a perfect crystal's. Glassy ones have 0.15 to 0.4 of it, and some lie between.", "The hybrid's gaps of these glasses can miss those of real films by about 2 eV either way. Silica's is 9.9 eV against a measured 8.9 (Afanas'ev and Stesmans, 2000).", "The quick quench leaves defects in some films, such as molecules of water, or silicon with under four anions."], "against_photoemission": "This very pair wasn't compared. In the check's HfO₂ on multilayer MoS₂, the barrier for holes is 0.19 eV above the median of 2 series of measurements (whose values span 0.2 eV). This design may miss by another amount.", "this_stack": {"electron_barrier_ev": 2.769, "hole_barrier_ev": 1.271, "r2scan_gap_at_one_k_point_ev": 1.751}, "mean_of_all_stacks": {"electron_barrier_ev": 2.773, "hole_barrier_ev": 1.268, "percent_with_a_gap": 100.0}, "partly_crystallised": false, "strongest_bragg_peak_of_the_cations": 0.257, "closest_pair_across_without_hydrogen": {"atoms": "S–O", "angstrom": 2.8}, "hydrogens_on_no_anion": 0, "oxygens_with_two_or_more_hydrogens": 0, "quench_ps": 13.8, "structure_from_learned_potential": {"lattice_angstrom": [[11.0, 0.0, 0.0], [-5.5, 9.526, 0.0], [0.0, 0.0, 24.934]], "sites_fractional": [["Mo", 0.1863, 0.6734, 0.0677], ["S", 0.8537, 0.3428, 0.0074], ["S", 0.854, 0.3405, 0.1313], ["Mo", 0.3528, 0.0067, 0.0677], ["S", 0.0185, 0.6729, 0.0062], ["S", 0.0209, 0.675, 0.1306], ["Mo", 0.1867, 0.1726, 0.0674], ["S", 0.8549, 0.8411, 0.0051], ["S", 0.8514, 0.8389, 0.1299], ["Mo", 0.3537, 0.5056, 0.0658], ["S", 0.0194, 0.1733, 0.0056], ["S", 0.0203, 0.1732, 0.1301], ["Mo", 0.5195, 0.8398, 0.0668], ["S", 0.1848, 0.5063, 0.0048], ["S", 0.1897, 0.5073, 0.1291], ["Mo", 0.5202, 0.3398, 0.0673], ["S", 0.1863, 0.0061, 0.0054], ["S", 0.1871, 0.0075, 0.1299], ["Mo", 0.688, 0.6726, 0.0661], ["S", 0.3531, 0.3377, 0.0044], ["S", 0.3535, 0.3408, 0.1292], ["Mo", 0.8528, 0.006, 0.0678], ["S", 0.521, 0.674, 0.0037], ["S", 0.5227, 0.6734, 0.1267], ["Mo", 0.6864, 0.1735, 0.0686], ["S", 0.352, 0.8402, 0.0049], ["S", 0.3537, 0.8401, 0.1298], ["Mo", 0.8528, 0.5076, 0.0691], ["S", 0.5207, 0.1731, 0.0055], ["S", 0.5189, 0.1736, 0.1302], ["Mo", 0.0202, 0.8405, 0.068], ["S", 0.6879, 0.5052, 0.0051], ["S", 0.6846, 0.5073, 0.1299], ["Mo", 0.0203, 0.3402, 0.0682], ["S", 0.6866, 0.0069, 0.0058], ["S", 0.6851, 0.0048, 0.1301], ["O", 0.3132, 0.1909, 0.6403], ["Hf", 0.7972, 0.7342, 0.6277], ["O", 0.6114, 0.752, 0.46], ["O", 0.09, 0.9623, 0.359], ["O", 0.2883, 0.6056, 0.3683], ["O", 0.2059, 0.7741, 0.2921], ["Hf", 0.2863, 0.2633, 0.5729], ["Sr", 0.5068, 0.3683, 0.7092], ["O", 0.7245, 0.843, 0.3677], ["O", 0.7495, 0.4063, 0.5386], ["Hf", 0.642, 0.2054, 0.507], ["O", 0.9907, 0.1156, 0.8545], ["Hf", 0.8861, 0.6887, 0.7573], ["O", 0.9611, 0.9336, 0.6096], ["O", 0.0788, 0.2189, 0.6038], ["O", 0.8625, 0.6907, 0.3781], ["Hf", 0.3379, 0.8869, 0.4513], ["Hf", 0.5119, 0.0269, 0.7752], ["Sr", 0.1834, 0.1276, 0.795], ["Hf", 0.2616, 0.4474, 0.7452], ["O", 0.9386, 0.3212, 0.791], ["O", 0.4334, 0.8128, 0.5096], ["Hf", 0.012, 0.0998, 0.6718], ["O", 0.1014, 0.0069, 0.7109], ["O", 0.4291, 0.6528, 0.2305], ["O", 0.2238, 0.5412, 0.8175], ["O", 0.0848, 0.351, 0.3904], ["Hf", 0.0512, 0.771, 0.3343], ["Sr", 0.7124, 0.8235, 0.2659], ["O", 0.9305, 0.7708, 0.2696], ["Hf", 0.7834, 0.4837, 0.3999], ["O", 0.4984, 0.8071, 0.3115], ["O", 0.0161, 0.8611, 0.4627], ["Hf", 0.0446, 0.8624, 0.5421], ["O", 0.0282, 0.6863, 0.8049], ["O", 0.9014, 0.4086, 0.4424], ["O", 0.9726, 0.0815, 0.4453], ["O", 0.6837, 0.4983, 0.6278], ["O", 0.1069, 0.2575, 0.7239], ["O", 0.4697, 0.3484, 0.5371], ["Hf", 0.3566, 0.8763, 0.5745], ["O", 0.3543, 0.3615, 0.7825], ["O", 0.7813, 0.1716, 0.3702], ["O", 0.9992, 0.5031, 0.5959], ["Hf", 0.2868, 0.402, 0.3564], ["O", 0.7003, 0.2007, 0.5898], ["Hf", 0.2723, 0.0048, 0.6773], ["O", 0.7344, 0.493, 0.7639], ["O", 0.7905, 0.19, 0.9072], ["Hf", 0.6654, 0.8443, 0.7431], ["O", 0.6376, 0.7298, 0.6722], ["Hf", 0.2799, 0.642, 0.2829], ["O", 0.1688, 0.8465, 0.6162], ["O", 0.1934, 0.5872, 0.7186], ["O", 0.6099, 0.6725, 0.5696], ["Hf", 0.4447, 0.6335, 0.6218], ["Hf", 0.9042, 0.2211, 0.4315], ["O", 0.0121, 0.2903, 0.5127], ["O", 0.6987, 0.2384, 0.689], ["O", 0.4427, 0.0171, 0.636], ["O", 0.8132, 0.811, 0.7748], ["O", 0.4894, 0.1045, 0.3265], ["O", 0.74, 0.0582, 0.2714], ["O", 0.2016, 0.8323, 0.5186], ["O", 0.2045, 0.8165, 0.7179], ["O", 0.6105, 0.2877, 0.4399], ["Hf", 0.1457, 0.0575, 0.4265], ["O", 0.3777, 0.4892, 0.6781], ["O", 0.5423, 0.9292, 0.7138], ["O", 0.675, 0.9732, 0.805], ["Hf", 0.1348, 0.4735, 0.5497], ["O", 0.7378, 0.0887, 0.4894], ["O", 0.4832, 0.5431, 0.3708], ["O", 0.4563, 0.0508, 0.5237], ["O", 0.8703, 0.6831, 0.5616], ["O", 0.9252, 0.716, 0.6795], ["O", 0.1723, 0.7591, 0.4057], ["O", 0.0904, 0.5361, 0.2379], ["O", 0.7778, 0.0187, 0.5867], ["O", 0.2083, 0.4271, 0.2887], ["O", 0.6664, 0.2065, 0.8051], ["O", 0.3612, 0.8802, 0.8181], ["Hf", 0.4674, 0.2335, 0.3735], ["O", 0.9242, 0.4866, 0.6912], ["Hf", 0.2103, 0.7101, 0.7848], ["Hf", 0.6563, 0.5205, 0.5334], ["O", 0.9683, 0.541, 0.3513], ["Hf", 0.812, 0.7975, 0.4321], ["O", 0.1818, 0.5775, 0.4852], ["O", 0.2667, 0.6612, 0.6101], ["O", 0.3964, 0.106, 0.7423], ["O", 0.3622, 0.2858, 0.313], ["O", 0.4994, 0.9114, 0.4064], ["O", 0.5281, 0.8504, 0.6037], ["O", 0.6464, 0.3931, 0.3451], ["O", 0.484, 0.669, 0.7697], ["Hf", 0.1063, 0.6529, 0.6607], ["Hf", 0.8295, 0.1531, 0.8352], ["Hf", 0.7931, 0.3957, 0.62], ["O", 0.1475, 0.0907, 0.5281], ["O", 0.8339, 0.8871, 0.5135], ["Hf", 0.6357, 0.8673, 0.5271], ["Hf", 0.104, 0.5488, 0.4101], ["O", 0.8099, 0.0258, 0.694], ["O", 0.3333, 0.055, 0.4269], ["Hf", 0.9496, 0.0928, 0.5391], ["Hf", 0.6088, 0.0216, 0.3309], ["Hf", 0.5164, 0.7337, 0.3865], ["O", 0.3113, 0.4648, 0.5704], ["Sr", 0.9418, 0.3119, 0.2877], ["O", 0.2895, 0.2574, 0.4076], ["O", 0.7238, 0.5858, 0.4599], ["Hf", 0.8059, 0.3567, 0.7518], ["Hf", 0.6527, 0.0446, 0.6442], ["H", 0.9785, 0.7891, 0.2357], ["H", 0.0581, 0.6003, 0.2293], ["H", 0.408, 0.3175, 0.279], ["H", 0.3918, 0.5664, 0.2107], ["H", 0.2406, 0.5237, 0.8536], ["H", 0.725, 0.216, 0.9182], ["H", 0.4896, 0.6419, 0.8058], ["H", 0.9929, 0.0973, 0.8923]]}, "structure_after_r2scan": {"lattice_angstrom": [[11.0, 0.0, 0.0], [-5.5, 9.526, 0.0], [0.0, 0.0, 24.934]], "sites_fractional": [["Mo", 0.2316, 0.6816, 0.0709], ["S", 0.8985, 0.3492, 0.0089], ["S", 0.898, 0.3478, 0.134], ["Mo", 0.3978, 0.0145, 0.0708], ["S", 0.0647, 0.6812, 0.0082], ["S", 0.0653, 0.6835, 0.1331], ["Mo", 0.2313, 0.1816, 0.0707], ["S", 0.8992, 0.8496, 0.0072], ["S", 0.8971, 0.8477, 0.1326], ["Mo", 0.3983, 0.515, 0.0701], ["S", 0.0644, 0.1818, 0.0079], ["S", 0.0642, 0.1812, 0.1334], ["Mo", 0.5648, 0.848, 0.0706], ["S", 0.2309, 0.515, 0.0079], ["S", 0.2311, 0.5141, 0.1326], ["Mo", 0.5648, 0.3482, 0.0707], ["S", 0.232, 0.0156, 0.0079], ["S", 0.2312, 0.0149, 0.1334], ["Mo", 0.7324, 0.6814, 0.0692], ["S", 0.3981, 0.3478, 0.008], ["S", 0.398, 0.3487, 0.1333], ["Mo", 0.8975, 0.0148, 0.0705], ["S", 0.5647, 0.6819, 0.0072], ["S", 0.5682, 0.6819, 0.1319], ["Mo", 0.7315, 0.1812, 0.0711], ["S", 0.3978, 0.848, 0.0081], ["S", 0.3984, 0.8481, 0.1337], ["Mo", 0.8984, 0.5151, 0.0713], ["S", 0.5649, 0.1813, 0.0085], ["S", 0.5644, 0.1814, 0.1336], ["Mo", 0.0653, 0.849, 0.0702], ["S", 0.7321, 0.5133, 0.0077], ["S", 0.731, 0.5157, 0.1332], ["Mo", 0.0645, 0.3483, 0.0708], ["S", 0.7308, 0.0145, 0.0084], ["S", 0.7311, 0.0139, 0.1336], ["O", 0.2954, 0.1848, 0.639], ["Hf", 0.7827, 0.7316, 0.6268], ["O", 0.5991, 0.7489, 0.4595], ["O", 0.0789, 0.9614, 0.3582], ["O", 0.2771, 0.6048, 0.368], ["O", 0.1932, 0.7693, 0.2914], ["Hf", 0.2713, 0.2605, 0.572], ["Sr", 0.4949, 0.3633, 0.7078], ["O", 0.7122, 0.8415, 0.3675], ["O", 0.7365, 0.4047, 0.5383], ["Hf", 0.6309, 0.2038, 0.5065], ["O", 0.9709, 0.1119, 0.8527], ["Hf", 0.8792, 0.6888, 0.7554], ["O", 0.9482, 0.9313, 0.609], ["O", 0.0643, 0.217, 0.6026], ["O", 0.8512, 0.6887, 0.3771], ["Hf", 0.3253, 0.8846, 0.4503], ["Hf", 0.4981, 0.0227, 0.7739], ["Sr", 0.1675, 0.1261, 0.7939], ["Hf", 0.2509, 0.4455, 0.7427], ["O", 0.9248, 0.3197, 0.7921], ["O", 0.4214, 0.8115, 0.5082], ["Hf", 0.9978, 0.0974, 0.6704], ["O", 0.0856, 0.0041, 0.7102], ["O", 0.4197, 0.6571, 0.2262], ["O", 0.2136, 0.5378, 0.8154], ["O", 0.0714, 0.3493, 0.3881], ["Hf", 0.0404, 0.7693, 0.3343], ["Sr", 0.7057, 0.8216, 0.2684], ["O", 0.9212, 0.7702, 0.2685], ["Hf", 0.7703, 0.481, 0.3989], ["O", 0.487, 0.8037, 0.311], ["O", 0.0028, 0.8593, 0.4619], ["Hf", 0.0308, 0.8607, 0.5413], ["O", 0.0133, 0.6759, 0.8051], ["O", 0.89, 0.407, 0.4417], ["O", 0.9613, 0.0813, 0.4439], ["O", 0.6706, 0.4962, 0.6268], ["O", 0.093, 0.2568, 0.722], ["O", 0.4558, 0.3455, 0.5371], ["Hf", 0.3433, 0.875, 0.5732], ["O", 0.3408, 0.3567, 0.7796], ["O", 0.767, 0.1694, 0.3701], ["O", 0.9854, 0.5003, 0.5948], ["Hf", 0.2758, 0.4008, 0.3566], ["O", 0.6861, 0.1978, 0.5891], ["Hf", 0.2556, 0.0, 0.6765], ["O", 0.7252, 0.4944, 0.7618], ["O", 0.7694, 0.1868, 0.9075], ["Hf", 0.6538, 0.8419, 0.7422], ["O", 0.6241, 0.7297, 0.6711], ["Hf", 0.2736, 0.6432, 0.282], ["O", 0.1546, 0.8432, 0.6154], ["O", 0.1891, 0.5906, 0.7157], ["O", 0.595, 0.6687, 0.5684], ["Hf", 0.4304, 0.6311, 0.6202], ["Hf", 0.8926, 0.2196, 0.4306], ["O", 0.0023, 0.2908, 0.5111], ["O", 0.6871, 0.2382, 0.6882], ["O", 0.4273, 0.0132, 0.6354], ["O", 0.8026, 0.8084, 0.7726], ["O", 0.4788, 0.1046, 0.326], ["O", 0.728, 0.0555, 0.2712], ["O", 0.1898, 0.8338, 0.5173], ["O", 0.1793, 0.8101, 0.718], ["O", 0.5984, 0.2862, 0.4394], ["Hf", 0.1334, 0.0554, 0.4262], ["O", 0.3681, 0.4864, 0.6763], ["O", 0.5284, 0.9262, 0.7127], ["O", 0.6609, 0.9705, 0.8041], ["Hf", 0.1227, 0.4736, 0.5482], ["O", 0.7285, 0.089, 0.489], ["O", 0.4717, 0.5407, 0.3718], ["O", 0.4456, 0.0485, 0.5223], ["O", 0.854, 0.682, 0.5597], ["O", 0.9104, 0.7109, 0.6772], ["O", 0.1577, 0.7569, 0.4049], ["O", 0.0834, 0.5348, 0.2354], ["O", 0.7643, 0.0155, 0.5862], ["O", 0.2056, 0.4305, 0.2873], ["O", 0.6525, 0.2043, 0.8034], ["O", 0.3475, 0.8755, 0.8163], ["Hf", 0.4545, 0.2313, 0.3737], ["O", 0.9147, 0.4847, 0.691], ["Hf", 0.1959, 0.7052, 0.7833], ["Hf", 0.6425, 0.5178, 0.5321], ["O", 0.9557, 0.5375, 0.3498], ["Hf", 0.7994, 0.7938, 0.4315], ["O", 0.1713, 0.5776, 0.4836], ["O", 0.2533, 0.6591, 0.6077], ["O", 0.3809, 0.0997, 0.7409], ["O", 0.346, 0.2802, 0.3133], ["O", 0.4878, 0.9106, 0.4053], ["O", 0.5145, 0.8487, 0.6025], ["O", 0.6323, 0.3924, 0.3444], ["O", 0.4697, 0.6669, 0.768], ["Hf", 0.0936, 0.6498, 0.6589], ["Hf", 0.8097, 0.1522, 0.8356], ["Hf", 0.7794, 0.3935, 0.6192], ["O", 0.1339, 0.0882, 0.5271], ["O", 0.822, 0.8873, 0.5121], ["Hf", 0.6227, 0.8638, 0.5264], ["Hf", 0.0916, 0.5473, 0.409], ["O", 0.7966, 0.0241, 0.6934], ["O", 0.3213, 0.0531, 0.4262], ["Hf", 0.9353, 0.0924, 0.5378], ["Hf", 0.5961, 0.0196, 0.3304], ["Hf", 0.5036, 0.7314, 0.3868], ["O", 0.2972, 0.4623, 0.5692], ["Sr", 0.9337, 0.3137, 0.2896], ["O", 0.277, 0.2563, 0.4083], ["O", 0.7114, 0.5825, 0.4588], ["Hf", 0.7945, 0.3566, 0.7511], ["Hf", 0.6386, 0.0415, 0.6432], ["H", 0.9732, 0.7932, 0.2354], ["H", 0.0498, 0.5999, 0.2309], ["H", 0.387, 0.3066, 0.2782], ["H", 0.3858, 0.5627, 0.2134], ["H", 0.189, 0.4929, 0.8499], ["H", 0.7068, 0.2167, 0.9208], ["H", 0.4671, 0.6473, 0.8058], ["H", 0.9653, 0.0735, 0.888]]}, "definitions": "The barrier for holes is the channel's valence edge less the insulator's, and that for electrons is the insulator's conduction edge less the channel's. By our own rule, the glass's valence edge passes over one filled level for every 20 anions, which in oxides usually puts it 0.2 to 0.7 eV under the highest, and with nitrogen can put it further. Its conduction edge passes over up to as many empty levels that are spread over fewer than ten atoms.", "run_times": ["r²SCAN and HSE06 on the channel in our DFT code, 2 runs (3 to 12 atoms): 8 to 30 s each on 16 vCPUs (AMD EPYC, Intel Xeon).", "melt, quench and vibrations of the glass with PET-MAD, 6 runs (99 atoms): 795 to 2,281 s each on 4 vCPUs (AMD EPYC, Intel Xeon).", "r²SCAN relaxation of the glass in our DFT code, 6 runs (99 atoms): 167 to 501 s each on 16 vCPUs (AMD EPYC, Intel Xeon).", "levels of the glass in our DFT code, once with HSE06 and twice with dielectric-dependent PBE0, 6 runs (99 atoms): 521 to 1,054 s each on 16 vCPUs (AMD EPYC).", "melt and quench of the film with PET-MAD, 16 runs (122 atoms): 1,901 to 2,333 s each on 4 vCPUs (AMD EPYC).", "relaxation of the sheet on the film with PET-MAD and D3, 16 runs (158 atoms): 383 to 559 s each on 4 vCPUs (AMD EPYC).", "r²SCAN+rVV10 relaxation of the stack in our DFT code, 15 runs (158 atoms): 84 to 326 s each on 16 vCPUs (AMD EPYC, Intel Xeon).", "r²SCAN+rVV10 relaxation of the stack in our DFT code, with no result as it stopped with an error, 2 runs: 316 to 386 s each on 16 vCPUs (AMD EPYC, Intel Xeon)."]}